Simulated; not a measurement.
{"material": "amorphous SiO₂/largely crystalline HfO₂ with an oxide layer of 75% Zr and 25% Sn", "family": "dipole layers between amorphous silica and largely crystalline hafnia", "design": {"dopant": "Zr", "codopant": "Sn", "share": 25}, "added_cations_1e14_per_cm2": {"Sn": 1.81, "Zr": 5.44}, "method": "Learned potentials made this structure. NEP89 quenched the two films, and PET-MAD relaxed them, and then, with every mass set to 25 u, melted the middle of the stack at 5000 K, held it at 3200 K for 4.5 ps, cooled it to 1400 K in 9 ps and then to 100 K, and relaxed it. r²SCAN at 500 eV (PAW, Γ point, dipole correction) then relaxed it for up to 12 steps, towards 0.12 eV/Å. Atoms tagged 0 stayed where the potentials put them, and those tagged 2 moved as one body. The undoped stacks' and crystalline oxides' values were calculated beforehand in the DFT code, with the same PAW files. A threshold shift is the vacuum step of a blank, which is the same stack with a layer of HfO₂, less this stack's.", "check_against_measurements": "This method missed its check: for six elements, differences between mean shifts were 0.32 V off, where 0.25 was allowed and predicting no change gives 0.44. That supports a large change's direction, and not its size. The other quantities are unchecked. No measured shift was compared for Sn. No measured shift was compared for Zr.", "limits": "There is no silicon channel, gate metal or fixed charge, and the layer was put at the interface by hand. The potentials have no explicit long-range electrostatics. PET-MAD's energies favour large dipoles more than r²SCAN's do, so it probably exaggerates differences between layers. The slab's free faces can set its gap. The melt's height is fixed by an assumed volume for each oxide, which the added thickness mostly repeats.", "note": "This is one small glass. Its step scatters from glass to glass by 0.6 to 1.2 V, depending on the layer, so only the mean of many is a prediction. A state's shares are as the DFT code divides it among the atoms, and another division would give other shares.", "zero_of_the_shifts": "The blank only adds HfO₂ to HfO₂, which should shift nothing, yet its vacuum step lies 0.26 ± 0.05 V from that of the stack with no layer, for an unknown cause. So the zero of these shifts is unsure by about that much, and those from the blank were mostly more negative than the measured ones. This layer's mean shift is negative from the blank and positive from the stack with no layer, so the calculation doesn't show which way it moves a threshold.", "threshold_shift_of_all_cells_V": {"mean": -0.15, "standard_error": 0.069, "cells": 124, "mean_from_the_stack_with_no_layer": 0.107}, "left_out_of_the_mean_because": "the gap was under 0.2 eV", "r2SCAN": {"vacuum_step_hafnia_less_silica_eV": -2.353, "slab_gap_eV": 0.062, "highest_filled_state_shares": {"Si": 0.04, "O": 0.96, "Hf": 0.0, "Sn": 0.0, "Zr": 0.0}, "lowest_empty_state_shares": {"Si": 0.02, "O": 0.45, "Hf": 0.03, "Sn": 0.21, "Zr": 0.29}, "threshold_shift_V": 0.813, "largest_force_left_eV_per_angstrom": 0.571, "dopants": {"Sn": {"effective_coordination_number": 4.88, "oxygen_bond_angstrom": 2.017, "share_of_its_oxygens_on_Si": 0.6, "share_of_its_oxygens_on_Hf": 0.3}, "Zr": {"effective_coordination_number": 5.08, "oxygen_bond_angstrom": 2.072, "share_of_its_oxygens_on_Si": 0.24, "share_of_its_oxygens_on_Hf": 0.76}}, "Si_O_Si_bridges": 41, "oxygens_on_one_Si": 14, "O_O_bonds": 0}, "structure_from_the_learned_potentials": {"cell_angstrom": [10.5, 10.5, 30.0], "elements": "Si O Si O O O O Si Si Si O Si Si O O O O O Si O O O Si Si O O Si O O Si Si O Si O O O O O Si O O Si O O O O O Si Si O O O O Si Si O O O O O O Si Si O O O O Si O Si O O O Hf Hf O Hf Hf O Hf Hf O O O O O O O O O Hf Hf Hf O O O O O O O Hf Hf Hf Hf O O O O Hf O O O Hf O O Hf O O O O O Hf O O O O O Hf O O O O Hf O Hf Hf Hf Hf O O O O O Hf Sn O O O O Zr Zr Zr O Sn O Zr O Zr Zr O O O O O O O O O", "tags": "111110010000110110011101010101100001001110000101001011000001110010111011222111211211211111222111121211121212111112122212112122121112111112111221111111111111111111111111", "positions_angstrom": [[5.275, 8.032, 10.996], [8.33, 0.413, 12.752], [1.718, 4.132, 10.894], [2.595, 0.032, 12.568], [7.198, 0.497, 10.09], [4.228, 0.771, 6.299], [3.615, 0.023, 8.654], [0.162, 6.609, 10.46], [8.544, 1.323, 6.415], [1.654, 8.799, 6.919], [7.317, 7.693, 6.396], [6.32, 3.353, 6.451], [8.067, 6.857, 12.028], [7.093, 3.325, 10.364], [10.498, 6.438, 8.84], [1.526, 7.173, 18.277], [9.315, 7.245, 11.096], [3.289, 8.769, 6.75], [4.272, 9.977, 7.268], [5.215, 9.498, 10.356], [0.299, 1.049, 12.531], [4.425, 8.309, 12.429], [1.027, 1.058, 6.13], [5.803, 3.068, 9.441], [3.034, 5.487, 8.316], [4.993, 1.836, 10.183], [7.544, 6.204, 7.039], [1.336, 7.629, 11.02], [8.376, 9.32, 8.279], [3.164, 0.422, 16.186], [7.678, 3.689, 11.795], [3.107, 3.1, 7.425], [0.102, 6.146, 7.26], [7.594, 2.522, 5.866], [7.888, 10.376, 5.999], [9.009, 2.759, 11.839], [9.104, 5.886, 6.732], [1.35, 9.315, 8.461], [1.737, 1.207, 11.844], [9.614, 0.401, 10.372], [0.464, 5.139, 11.18], [2.081, 4.222, 7.96], [1.308, 1.248, 7.736], [0.946, 4.78, 6.953], [2.177, 1.953, 5.352], [2.051, 2.827, 11.857], [8.712, 1.345, 8.059], [5.722, 0.483, 10.727], [7.343, 9.203, 6.999], [6.665, 4.953, 6.458], [2.618, 9.426, 16.31], [1.139, 9.95, 5.872], [5.454, 0.632, 12.376], [3.907, 5.557, 9.685], [8.544, 0.18, 9.183], [5.803, 9.532, 7.391], [6.145, 2.661, 7.929], [0.892, 7.412, 6.611], [7.179, 6.339, 8.618], [7.943, 5.247, 12.009], [1.503, 3.631, 9.369], [9.379, 1.171, 11.797], [2.012, 0.276, 8.847], [4.918, 3.121, 5.614], [3.03, 5.09, 10.985], [10.025, 1.533, 5.77], [1.748, 0.8, 10.301], [8.334, 0.528, 14.382], [5.022, 4.443, 9.528], [3.613, 2.255, 6.125], [4.454, 7.028, 10.064], [6.725, 7.58, 11.463], [2.116, 9.498, 22.799], [9.122, 7.827, 23.929], [0.383, 5.39, 22.321], [2.222, 4.542, 18.756], [9.138, 2.514, 21.726], [0.462, 5.295, 18.329], [9.131, 4.401, 22.826], [5.728, 2.426, 17.675], [4.066, 5.267, 18.465], [7.373, 6.582, 24.057], [2.04, 9.632, 19.028], [7.306, 0.884, 21.474], [5.62, 1.435, 23.504], [0.318, 8.78, 20.628], [5.784, 4.111, 18.841], [5.828, 9.303, 18.626], [5.823, 6.672, 18.646], [7.376, 8.738, 20.601], [3.863, 0.099, 23.336], [7.364, 0.099, 23.348], [5.619, 7.835, 23.923], [3.924, 6.75, 17.024], [3.89, 3.49, 21.243], [6.82, 0.118, 14.76], [4.185, 0.823, 17.449], [3.874, 9.021, 24.639], [3.89, 8.852, 20.437], [9.123, 1.431, 23.519], [0.401, 0.175, 19.645], [2.108, 7.426, 16.221], [5.609, 7.809, 20.277], [3.883, 5.394, 22.319], [7.521, 6.085, 20.396], [2.122, 1.435, 23.501], [0.373, 6.14, 20.343], [2.111, 6.928, 22.123], [9.236, 2.413, 17.867], [3.923, 0.943, 21.501], [9.128, 1.568, 19.762], [10.42, 0.694, 17.665], [2.133, 2.505, 21.689], [5.633, 4.407, 22.816], [0.317, 3.449, 17.156], [0.362, 0.097, 23.346], [5.613, 6.927, 22.117], [3.872, 6.58, 24.06], [9.226, 4.168, 18.975], [0.368, 9.017, 24.648], [1.508, 5.481, 16.262], [7.337, 0.096, 19.536], [7.362, 9.02, 24.648], [5.58, 1.484, 19.592], [2.132, 4.405, 22.818], [0.373, 6.576, 24.066], [7.371, 3.437, 21.302], [7.388, 5.391, 22.319], [0.384, 3.472, 21.305], [3.289, 3.435, 14.438], [2.093, 1.533, 19.786], [5.621, 9.5, 22.787], [2.217, 3.545, 16.271], [7.451, 1.135, 17.753], [8.656, 6.913, 15.404], [9.129, 7.644, 20.164], [5.621, 2.482, 21.695], [2.118, 7.83, 23.928], [5.149, 8.298, 15.162], [3.993, 3.582, 17.187], [0.334, 0.954, 21.546], [9.125, 6.924, 22.121], [9.116, 9.494, 22.802], [2.03, 7.784, 20.137], [5.344, 9.684, 13.849], [6.674, 3.33, 13.098], [8.712, 1.997, 14.988], [9.468, 10.105, 15.016], [2.037, 7.686, 14.152], [5.893, 7.914, 16.958], [3.696, 0.257, 19.513], [9.617, 9.458, 16.863], [3.825, 6.215, 20.311], [7.611, 3.615, 15.038], [7.034, 6.169, 16.487], [7.542, 5.283, 18.441], [8.927, 5.019, 14.915], [2.33, 8.488, 12.489], [4.746, 2.393, 13.885], [4.127, 0.584, 14.781], [7.6, 3.563, 17.103], [10.43, 7.773, 16.082], [2.066, 1.565, 16.055], [9.09, 9.474, 18.948], [9.136, 6.679, 18.328], [7.826, 8.563, 16.509], [5.83, 2.741, 15.491], [8.217, 7.402, 13.552]]}, "structure_after_r2SCAN": {"cell_angstrom": [10.5, 10.5, 30.0], "elements": "Si O Si O O O O Si Si Si O Si Si O O O O O Si O O O Si Si O O Si O O Si Si O Si O O O O O Si O O Si O O O O O Si Si O O O O Si Si O O O O O O Si Si O O O O Si O Si O O O Hf Hf O Hf Hf O Hf Hf O O O O O O O O O Hf Hf Hf O O O O O O O Hf Hf Hf Hf O O O O Hf O O O Hf O O Hf O O O O O Hf O O O O O Hf O O O O Hf O Hf Hf Hf Hf O O O O O Hf Sn O O O O Zr Zr Zr O Sn O Zr O Zr Zr O O O O O O O O O", "tags": "111110010000110110011101010101100001001110000101001011000001110010111011222111211211211111222111121211121212111112122212112122121112111112111221111111111111111111111111", "positions_angstrom": [[5.274, 7.881, 10.885], [8.532, 0.079, 12.617], [1.612, 4.222, 10.878], [2.909, 0.384, 12.571], [7.289, 0.439, 10.155], [4.228, 0.771, 6.299], [3.615, 0.023, 8.654], [0.057, 6.653, 10.449], [8.544, 1.323, 6.415], [1.654, 8.799, 6.919], [7.317, 7.693, 6.396], [6.32, 3.353, 6.451], [8.008, 6.63, 12.026], [7.144, 3.164, 10.271], [10.498, 6.438, 8.84], [1.749, 6.346, 18.011], [9.126, 7.169, 11.023], [3.289, 8.769, 6.75], [4.272, 9.977, 7.268], [5.372, 9.294, 10.143], [0.441, 0.85, 12.498], [4.243, 8.205, 12.188], [1.027, 1.058, 6.13], [5.784, 2.916, 9.463], [3.034, 5.487, 8.316], [5.063, 1.633, 10.252], [7.544, 6.204, 7.039], [1.158, 7.745, 11.072], [8.376, 9.32, 8.279], [3.416, -0.39, 16.002], [7.698, 3.451, 11.726], [3.107, 3.1, 7.425], [0.102, 6.146, 7.26], [7.594, 2.522, 5.866], [7.888, 10.376, 5.999], [9.064, 2.561, 11.831], [9.104, 5.886, 6.732], [1.35, 9.315, 8.461], [1.832, 1.324, 11.831], [9.726, 0.345, 10.272], [0.361, 5.206, 11.186], [2.081, 4.222, 7.96], [1.308, 1.248, 7.736], [0.946, 4.78, 6.953], [2.177, 1.953, 5.352], [1.862, 2.94, 11.852], [8.712, 1.345, 8.059], [5.801, 0.247, 10.681], [7.343, 9.203, 6.999], [6.665, 4.953, 6.458], [2.954, 8.602, 16.236], [1.139, 9.95, 5.872], [5.682, 0.134, 12.314], [3.892, 5.428, 9.686], [8.544, 0.18, 9.183], [5.803, 9.532, 7.391], [6.145, 2.661, 7.929], [0.892, 7.412, 6.611], [7.179, 6.339, 8.618], [7.804, 5.041, 11.9], [1.461, 3.674, 9.362], [9.516, 0.997, 11.744], [2.012, 0.276, 8.847], [4.918, 3.121, 5.614], [2.919, 5.183, 10.964], [10.025, 1.533, 5.77], [1.834, 0.808, 10.318], [8.569, -0.126, 14.221], [4.855, 4.176, 9.696], [3.613, 2.255, 6.125], [4.619, 6.818, 9.937], [6.604, 7.523, 11.8], [2.318, 8.625, 22.515], [9.324, 6.953, 23.646], [0.585, 4.517, 22.037], [2.39, 3.685, 18.33], [9.341, 1.647, 21.442], [0.603, 4.483, 18.032], [9.333, 3.527, 22.543], [5.892, 1.626, 17.429], [4.256, 4.462, 18.182], [7.574, 5.708, 23.774], [2.255, 8.786, 18.818], [7.53, 0.027, 21.203], [5.822, 0.561, 23.22], [0.502, 7.93, 20.366], [5.948, 3.315, 18.635], [5.939, 8.525, 18.427], [5.98, 5.879, 18.381], [7.587, 7.897, 20.314], [4.065, -0.774, 23.053], [7.566, -0.775, 23.064], [5.821, 6.962, 23.639], [4.103, 5.928, 16.712], [4.088, 2.62, 20.977], [7.123, -0.732, 14.575], [4.426, 0.045, 17.249], [4.076, 8.148, 24.356], [4.084, 7.976, 20.23], [9.324, 0.557, 23.236], [0.613, -0.646, 19.365], [2.269, 6.662, 15.98], [5.812, 6.976, 20.024], [4.085, 4.52, 22.036], [7.713, 5.256, 20.117], [2.323, 0.561, 23.218], [0.564, 5.286, 20.043], [2.313, 6.054, 21.839], [9.392, 1.607, 17.542], [4.135, 0.067, 21.223], [9.323, 0.756, 19.475], [10.626, -0.085, 17.406], [2.332, 1.633, 21.404], [5.835, 3.534, 22.533], [0.44, 2.673, 16.844], [0.563, -0.777, 23.063], [5.815, 6.054, 21.833], [4.074, 5.706, 23.776], [9.381, 3.351, 18.675], [0.57, 8.143, 24.364], [1.617, 4.735, 15.947], [7.544, -0.724, 19.262], [7.564, 8.146, 24.364], [5.81, 0.681, 19.36], [2.334, 3.531, 22.534], [0.575, 5.702, 23.782], [7.575, 2.586, 21.025], [7.589, 4.518, 22.035], [0.588, 2.616, 21.016], [3.37, 2.816, 14.285], [2.317, 0.683, 19.516], [5.823, 8.626, 22.504], [2.38, 2.78, 16.096], [7.647, 0.285, 17.481], [8.849, 6.12, 15.278], [9.334, 6.809, 19.876], [5.826, 1.621, 21.414], [2.32, 6.957, 23.644], [5.414, 7.471, 14.826], [4.232, 2.799, 16.921], [0.53, 0.098, 21.269], [9.327, 6.05, 21.838], [9.318, 8.621, 22.518], [2.227, 6.942, 19.886], [5.646, 8.952, 13.615], [6.708, 2.909, 12.972], [8.849, 1.292, 14.996], [9.746, 9.431, 14.738], [2.111, 7.425, 13.965], [6.015, 7.116, 16.667], [3.943, -0.634, 19.259], [9.752, 8.735, 16.582], [3.988, 5.336, 20.037], [7.666, 2.872, 14.82], [7.154, 5.368, 16.24], [7.682, 4.465, 18.182], [9.004, 4.264, 14.653], [2.22, 8.567, 12.502], [4.699, 1.633, 13.657], [4.331, -0.291, 14.595], [7.692, 2.777, 16.872], [10.623, 7.064, 15.897], [2.333, 0.773, 15.876], [9.31, 8.657, 18.69], [9.315, 5.85, 18.004], [7.984, 7.766, 16.343], [5.96, 1.832, 15.235], [8.372, 6.938, 13.571]]}, "run_times": ["melt and quench of 2 cells with the learned potential PET-MAD, 64 runs (168 atoms): 4,384 to 7,392 s each on 4 vCPUs (AMD EPYC).", "r²SCAN relaxation, 128 runs (168 atoms): 112 to 1,447 s each on 16 vCPUs (AMD EPYC, Intel Xeon).", "HSE06 single point, 4 runs (168 atoms): 461 to 690 s each on 16 vCPUs (AMD EPYC, Intel Xeon)."]}